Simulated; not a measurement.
{"formula": "Ti7NbN8", "space_group": "Fm-3m", "property": "Bader charges", "method": {"name": "r²SCAN, with Bader's analysis of the density", "program": "our DFT code", "known_error": "In our tests on over 100 crystals, our DFT code's and VASP's mean charges of an element differed by 0.01 e in the median, and by about 0.3 e at most, in perchlorates, where our DFT code's match a calculation with all the electrons."}, "notes": ["Sites are numbered by element in the order of the structure's list, and are given only where an element's atoms differ by 0.05 e or more.", "A Bader charge is not an oxidation state: in a salt it's usually smaller, and in an alloy it also counts how the atoms share the space.", "Our own script averages the atoms' charges, and gives any maximum of the density on a bond between two like atoms of a non-metal or metalloid to those atoms.", "Electrons between the atoms, as in an electride, count as an atom's unless the density has a maximum there."], "structure": {"cell": {"a": 8.515}, "sites": [["Ti", "4a", 0, 0, 0], ["Ti", "24d", 0, 0.25, 0.25], ["Nb", "4b", 0.5, 0.5, 0.5], ["N", "8c", 0.25, 0.25, 0.25], ["N", "24e", 0.2461, 0, 0]], "relaxed_in": "r²SCAN", "starting_structure": "an ordered model of a disordered alloy, made by putting other elements into a structure from the Materials Project or the Crystallography Open Database and relaxing it with the learned potential PET-OMat"}, "values": {"mean_charges_e": {"Ti": 1.83, "Nb": 1.92, "N": -1.84}, "charges_of_unlike_sites_e": {"Ti1": 1.88, "Ti2": 1.82}, "mean_basin_volumes_Å3": {"Ti": 7.8, "Nb": 10.6, "N": 11.2}}, "ground_state": {"method": "r²SCAN", "program": "our DFT code", "energy_above_hull_meV_per_atom": 27, "magnetic_order": "none"}, "run_times": {"this_property": ["Our DFT code, r²SCAN single point with Bader charges (16 atoms, 11×11×11 k-mesh): 25 s on 4 vCPUs (Intel Xeon)."]}}